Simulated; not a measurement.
{"formula": "Sc5SbAs4", "space_group": "I4/m", "property": "orbital make-up of the electronic states", "method": {"name": "r²SCAN, with Löwdin's projections of the states", "program": "our DFT code", "known_error": "In our tests on 61 crystals, our DFT code and VASP agreed within 0.05 eV on a centre and 1 point on a share nine times in ten, but another choice of orbitals often changes a share by 10 to 60% of itself, and typically moves a centre by 0.1 eV, or by 0.3 for an early metal's d and 0.7 for a metal's p."}, "notes": ["Our DFT code projects the states on free atoms' orbitals, made orthogonal by Löwdin's method, and our own script averages over energy, so counts and shares are approximate.", "A shell's centre is the mean energy of the middle 80% of its filled states, over all its element's atoms, and its marks are the means around their 10% and 90% points. Its count includes its share of the bonds, so a formally empty shell has one too.", "Energies are from the Fermi level, and states are counted down to −17 eV. A shell may have gaps between its marks, so its centre is a mean and needn't be a level. Weight in a distant band can pull a mark far out, and the centre too.", "Densities of states are of both spins, and are converged to about 5%, except beside narrow peaks and in dips. Those at the Fermi level are averaged over about 0.1 eV, so beside a steep edge they take in its tail.", "The rest of the states lies in shells that aren't named, such as most elements' outer s, or in no orbital, as between the atoms. Most metals' empty p shells aren't projected on, so their neighbours' counts and shares take in part of that weight.", "The d shell of Sc is wide enough to take in part of the neighbours' states, so its weight in the filled states and at the Fermi level can be too high.", "These states are calculated without spin–orbit coupling, which would split Sb 5p."], "structure": {"cell": {"a": 8.78, "c": 5.577}, "sites": [["Sc", "2a", 0, 0, 0], ["Sc", "8h", 0.1886, 0.3965, 0], ["Sb", "2b", 0, 0, 0.5], ["As", "8h", 0.1032, 0.7004, 0]], "relaxed_in": "r²SCAN", "starting_structure": "a calculated one from the Alexandria database"}, "values": {"filled_shells": {"Sc 3d": {"electrons_per_atom": 1.8, "centre_eV": -2.43, "lower_mark_eV": null, "upper_mark_eV": -1.1}, "Sb 5s": {"electrons_per_atom": 1.6, "centre_eV": -9.4, "lower_mark_eV": -9.7, "upper_mark_eV": -8.0}, "Sb 5p": {"electrons_per_atom": 4.0, "centre_eV": -2.46, "lower_mark_eV": -4.2, "upper_mark_eV": -1.0}, "As 4s": {"electrons_per_atom": 1.6, "centre_eV": -10.74, "lower_mark_eV": -11.3, "upper_mark_eV": -9.7}, "As 4p": {"electrons_per_atom": 4.1, "centre_eV": -2.66, "lower_mark_eV": -4.2, "upper_mark_eV": -1.4}}, "states_at_the_fermi_level_per_eV_per_atom": 0.12, "mean_states_per_eV_per_atom_in_ranges_from_the_fermi_level": {"−1.5 to 0 eV": 0.31, "−0.3 to 0 eV": 0.11, "0 to 0.3 eV": 0.13, "0 to 1.5 eV": 0.34}, "shares_at_the_fermi_level_percent": {"Sc 3d": 63, "As 4p": 24, "Sb 5p": 9, "the rest": 4}, "states_at_the_fermi_level_per_eV_per_atom_of_its_element": {"Sc 3d": 0.15, "Sb 5s": 0.0, "Sb 5p": 0.11, "As 4s": 0.0, "As 4p": 0.07}}, "ground_state": {"method": "r²SCAN", "program": "our DFT code", "energy_above_hull_meV_per_atom": 28, "magnetic_order": "none"}, "notes_on_the_results": {"notes": ["Part of Sc 3d lies far down, among the s bands, which pull its lower mark down to −7.2 eV, so that isn't given as a value.", "Within 1.5 eV of the Fermi level the density of states, per eV and atom and averaged over about 0.1 eV, is highest (0.75) at the lower end of that range. Within 1.5 eV of the Fermi level it is lowest (0.11) at −0.25 eV."]}, "run_times": {"this_property": ["Our DFT code, r²SCAN single point with density of states (10 atoms, 8×8×8 k-mesh, 14×14×14 k-mesh for the density of states): 42 s on 16 vCPUs (AMD EPYC)."]}}